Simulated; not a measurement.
{"formula": "NaInO2", "space_group": "R-3m", "property": "relaxed structure and ground state", "method": {"name": "r²SCAN+D4", "program": "dft", "in_general": "The crystal is relaxed with density functional theory in a plane-wave PAW code, using r²SCAN+D4, with spin. That is r²SCAN, a meta-GGA functional, with the D4 correction for dispersion forces. DFT starts from a learned potential's guess (PET-MAD or PET-OMat) where that lies near the starting structure, and from the starting structure too where the guess goes far. A few collinear magnetic orders are tried wherever a moment survives, and the relaxation keeps the starting symmetry unless such an order lowers it. All this is at 0 K, for perfectly ordered crystals, without zero-point energy, spin–orbit coupling or a Hubbard U. D4 adds an attraction between pairs of atoms, whose strength goes by their elements, their numbers of neighbours and their estimated charges, and a term for triples. For many elements the pairs' strength can change abruptly with the number of neighbours, which put steps of up to 40 meV per atom in the energies of their measured crystals as we scaled the cells. Such steps turned up with Be, Na, Mg, K, Ca, Cr, Mn, Fe, Co, Ni, Rb, Sr, Tc, Ru, Pd, In, Sn, Cs, Ba, Eu, Re, Os, Tl and Pb, though seldom with some of them. Smaller ones, of up to about 7 meV per atom, also turned up with some of the other elements, most often Mo and W."}, "notes": ["The dispersion term of r²SCAN+D4 can change abruptly with an atom's number of neighbours. As we scaled measured crystals' cells, this put steps of up to 18 meV per atom in the energies of some with Na, and of up to 8 meV per atom in the energies of some with In. We didn't check this crystal or its elements' references for such a step. One could make its cell and energy wrong."], "values": {"volume_Å3_per_atom": 12.26, "density_g_per_cm3": 5.75, "formation_energy_eV_per_atom": -1.917, "band_gap_eV": 2.73, "least_direct_gap_eV": 2.81, "magnetic_order": "none"}, "structure": {"cell": {"a": 3.234, "c": 16.242}, "sites": [["Na", "3a", 0, 0, 0], ["In", "3b", 0, 0, 0.5], ["O", "6c", 0, 0, 0.2384]], "relaxed_in": "r²SCAN+D4", "starting_structure": "a calculated one from the Materials Project", "before_relaxation": {"space_group": "R-3m", "cell": {"a": 3.246, "c": 16.278}, "sites": [["Na", "3a", 0, 0, 0], ["In", "3b", 0, 0, 0.5], ["O", "6c", 0, 0, 0.2384]]}}, "notes_on_the_results": {"notes": ["Relaxed NaInO₂: space group R-3m, 4 atoms in the primitive cell, 12.26 Å³ per atom, 5.75 g/cm³", "Neighbours: Na has 6 O at 2.42 Å [NaO₆ octahedron, angles 84 to 96°]. In has 6 O at 2.20 Å [InO₆ octahedron, angles 85 to 95°]. O has 3 In at 2.20 Å and 3 Na at 2.42 Å. The shortest Na–Na distance is 3.23 Å, In–In 3.23 Å and Na–In 3.29 Å.", "Formation energy: −1.917 eV per atom, from bcc Na (space group Im-3m), fcc In (space group Fm-3m, not its usual form) and O₂ molecules.", "Magnetism: no moments survive from a start with parallel spins.", "Band gap (r²SCAN+D4): 2.73 eV, indirect, from the zone-boundary point k = (0, 0, 1.5) to Γ. The least direct gap is 2.81 eV, at Γ. Here k is in the reciprocal axes of the conventional cell."]}, "run_times": {"this_calculation": ["r²SCAN+D4 single point, 2 runs (4 atoms): 4 s (196 k-points, spin-polarised) and 4 s (864 k-points) on 4 vCPUs (AMD EPYC).", "r²SCAN+D4 relaxation (4 atoms, 196 k-points, 5 steps): 4 s on 4 vCPUs (AMD EPYC).", "r²SCAN+D4 single point with band energies, 2 runs (4 atoms, 196 k-points): 3 s (bands at 18 k-points) and 4 s (bands at 150 k-points) on 4 vCPUs (AMD EPYC).", "Together these used 76 vCPU-seconds."]}}